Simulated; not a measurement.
{"formula": "Sr2H3I", "space_group": "P-3m1", "property": "elastic stiffness", "method": {"name": "r²SCAN, from the stresses under strains of about 1% with the atoms relaxed, at 0 K", "program": "dft", "known_error": "In our tests of r²SCAN on semiconductors and insulators without moments, the bulk modulus was typically 6% from the measured one (167 crystals), and the shear modulus 4%, mostly too high (57)."}, "notes": ["The constants are the independent ones, in Voigt's notation, with x along a and y in the plane of a and b.", "The first three moduli are a polycrystal's, as Hill's means of Reuss's and Voigt's bounds, and they give the sound speeds and the Debye temperature. The hydrostatic bulk modulus is a single crystal's, in the limit of zero pressure. The minimum conductivity is Cahill's estimate of what vibrations alone would carry in the same solid fully disordered, at high temperature, and isn't the crystal's.", "An elastically stable crystal can still have unstable vibrations.", "The values leave out spin–orbit coupling.", "The remaining notes are on the crystal's structure and ground state.", "The gap in r²SCAN is typically 20 to 30% too narrow, by our tests."], "structure": {"cell": {"a": 4.237, "c": 7.672}, "sites": [["Sr", "2d", "1/3", "2/3", 0.1785], ["H", "1a", 0, 0, 0], ["H", "2d", "1/3", "2/3", 0.8568], ["I", "1b", 0, 0, 0.5]], "relaxed_in": "r²SCAN", "starting_structure": "a calculated one from the Materials Project"}, "values": {"bulk_modulus_GPa": 34.7, "shear_modulus_GPa": 22.2, "young_modulus_GPa": 54.8, "poisson_ratio": 0.24, "elastically_stable": true, "elastic_constants_GPa": {"C11": 69.6, "C12": 23.9, "C13": 14.6, "C33": 67.5, "C44": 23.1, "C14": 9.7}, "density_g_per_cm3": 4.25, "hydrostatic_bulk_modulus_GPa": 34.6, "bulk_modulus_bounds_GPa": [34.6, 34.8], "shear_modulus_bounds_GPa": [20.3, 24.0], "universal_anisotropy_index": 0.93, "bulk_over_shear_modulus": 1.57, "young_moduli_along_x_y_z_GPa": [52.5, 52.5, 62.9], "linear_compressibilities_along_x_y_z_per_TPa": [8.99, 8.99, 10.9], "longitudinal_sound_speed_km_per_s": 3.89, "transverse_sound_speed_km_per_s": 2.28, "mean_sound_speed_km_per_s": 2.53, "debye_temperature_K": 278, "minimum_lattice_thermal_conductivity_W_per_m_K": 0.64}, "ground_state": {"method": "r²SCAN", "program": "dft", "energy_above_hull_meV_per_atom": 2, "magnetic_order": "none"}, "run_times": {"this_property": ["r²SCAN relaxation in a fixed cell for the elastic constants, 4 runs (6 atoms, 196 k-points): from 11 s to 14 s (both of those: 3 steps) on 4 vCPUs (AMD EPYC), summing to 49 s."]}}